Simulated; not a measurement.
{"formula": "Zr12AgIn3", "space_group": "P4/mmm", "property": "orbital make-up of the electronic states", "method": {"name": "r²SCAN, with Löwdin's projections of the states", "program": "our DFT code", "known_error": "In our tests on 61 crystals, our DFT code and VASP agreed within 0.05 eV on a centre and 1 point on a share nine times in ten, but another choice of orbitals often changes a share by 10 to 60% of itself, and typically moves a centre by 0.1 eV, or by 0.3 for an early metal's d and 0.7 for a metal's p."}, "notes": ["Our DFT code projects the states on free atoms' orbitals, made orthogonal by Löwdin's method, and our own script averages over energy, so counts and shares are approximate.", "A shell's centre is the mean energy of the middle 80% of its filled states, over all its element's atoms, and its marks are the means around their 10% and 90% points. Its count includes its share of the bonds, so a formally empty shell has one too.", "Energies are from the Fermi level, and states are counted down to −12 eV, or −17 for Zr 4d, In 5s and In 5p. A shell may have gaps between its marks, so its centre is a mean and needn't be a level. Weight in a distant band can pull a mark far out, and the centre too.", "Densities of states are of both spins, and are converged to about 5%, except beside narrow peaks and in dips. Those at the Fermi level are averaged over about 0.1 eV, so beside a steep edge they take in its tail.", "The rest of the states lies in shells that aren't named, such as most elements' outer s, or in no orbital, as between the atoms. Most metals' empty p shells aren't projected on, so their neighbours' counts and shares take in part of that weight.", "These states are calculated without spin–orbit coupling, which would split In 5p."], "values": {"filled_shells": {"Zr 4d": {"electrons_per_atom": 3.1, "centre_eV": -1.36, "lower_mark_eV": -3.5, "upper_mark_eV": -0.3}, "Ag 4d": {"electrons_per_atom": 9.7, "centre_eV": -4.91, "lower_mark_eV": -5.1, "upper_mark_eV": -4.3}, "In 5s": {"electrons_per_atom": 1.1, "centre_eV": -6.26, "lower_mark_eV": -7.1, "upper_mark_eV": -4.4}, "In 5p": {"electrons_per_atom": 2.5, "centre_eV": -2.29, "lower_mark_eV": -3.8, "upper_mark_eV": -0.9}}, "states_at_the_fermi_level_per_eV_per_atom": 0.95, "mean_states_per_eV_per_atom_in_ranges_from_the_fermi_level": {"−1.5 to 0 eV": 1.06, "−0.3 to 0 eV": 0.95, "0 to 0.3 eV": 0.75, "0 to 1.5 eV": 0.93}, "shares_at_the_fermi_level_percent": {"Zr 4d": 83, "In 5p": 4, "Ag 4d": 1, "the rest": 11}, "states_at_the_fermi_level_per_eV_per_atom_of_its_element": {"Zr 4d": 1.06, "Ag 4d": 0.1, "In 5s": 0.019, "In 5p": 0.21}}, "structure": {"cell": {"a": 4.45, "c": 17.794}, "sites": [["Zr", "1a", 0, 0, 0], ["Zr", "1b", 0, 0, 0.5], ["Zr", "2g", 0, 0, 0.2476], ["Zr", "4i", 0, 0.5, 0.1225], ["Zr", "4i", 0, 0.5, 0.3744], ["Ag", "1c", 0.5, 0.5, 0], ["In", "1d", 0.5, 0.5, 0.5], ["In", "2h", 0.5, 0.5, 0.2474]], "relaxed_in": "r²SCAN", "starting_structure": "a calculated one from the Alexandria database"}, "ground_state": {"method": "r²SCAN", "program": "our DFT code", "energy_above_hull_meV_per_atom": 30, "magnetic_order": "none"}, "notes_on_the_results": {"notes": ["Within 1.5 eV of the Fermi level the density of states, per eV and atom and averaged over about 0.1 eV, is highest (1.63) at +0.70 eV. It stays above half of that from +0.33 to +0.97 eV. Within 1.5 eV of the Fermi level it is lowest (0.29) at the upper end of that range."]}, "run_times": {"this_property": ["Our DFT code, r²SCAN single point with density of states (16 atoms, 192 k-points, 900-point k-mesh for the density of states): 64 s on 16 vCPUs (Intel Xeon)."]}}